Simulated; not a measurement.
{"formula": "Sr3Ag2Sn3", "space_group": "Cmcm", "property": "plasma frequency and Fermi velocity", "method": {"name": "r²SCAN", "program": "The DFT code and BoltzTraP2 26.3.1", "known_error": "In our tests on 28 metals, its plasma frequencies missed the measured ones by 13% in the median and were mostly too high, most of all in the magnets Fe and FeSn, at 1.7 and 2.6 times the measured."}, "notes": ["BoltzTraP2 interpolated the bands from 1528 irreducible k-points. The sums over the Fermi surface are at 300 K, without spin–orbit coupling. The plasma frequency is Drude's, unscreened. All electrons are taken to have one mean free path λ, which isn't calculated. Correlations that make electrons heavier are left out."], "values": {"plasma_frequency_eV": 2.81, "rms_fermi_velocity_1e5_m_per_s": 4.45, "resistivity_times_mean_free_path_1e-16_ohm_m2": 29.5, "lowest_plasma_frequency_eV": 2.14, "highest_plasma_frequency_eV": 3.59, "resistivity_times_mean_free_path_along_best_axis_1e-16_ohm_m2": 18.6, "resistivity_times_mean_free_path_along_worst_axis_1e-16_ohm_m2": 50.7}, "structure": {"cell": {"a": 4.878, "b": 11.676, "c": 16.411}, "sites": [["Sr", "4c", 0, 0.1255, 0.25], ["Sr", "8f", 0, 0.4028, 0.109], ["Ag", "8f", 0, 0.2991, 0.5999], ["Sn", "4c", 0, 0.8298, 0.25], ["Sn", "8f", 0, 0.1133, 0.0381]], "relaxed_in": "r²SCAN", "starting_structure": "a calculated one from the Alexandria database"}, "ground_state": {"method": "r²SCAN", "program": "dft", "energy_above_hull_meV_per_atom": 33, "magnetic_order": "none"}, "notes_on_the_results": {"notes": ["The plasma frequency is 3.59 eV along a, 2.49 along b and 2.14 along c, with a root mean square of 2.81. On their own k-mesh, these sums have 0.44 states per eV and atom at the Fermi level.", "The resistivity times λ is 18.6 × 10⁻¹⁶ Ω m² along a, 35.4 along b and 50.7 along c, with a harmonic mean of 29.5."]}, "run_times": {"this_property": ["r²SCAN single point with band energies, 10 runs (16 atoms, 120 k-points): from 17 s (bands at 42 k-points) to 87 s (bands at 764 k-points) on 16 vCPUs (AMD EPYC), summing to 10 min.", "BoltzTraP2, band interpolation and Boltzmann transport, 5 runs (16 atoms, 8 bands): from 3 s (42 irreducible k-points) to 13 s (1,528 irreducible k-points) on 4 vCPUs, summing to 27 s.", "Together these used 2.8 vCPU-hours."]}}